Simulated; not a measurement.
{"formula": "HgCdS2", "space_group": "I-42d", "property": "dielectric response", "method": {"name": "r²SCAN perturbation theory for the field, and r²SCAN+rVV10 finite displacements for the vibrations, at 0 K", "program": "dft", "known_error": "In our tests against measurements, in r²SCAN, electronic permittivities of main-group and closed-shell compounds were typically 4% too high (65 crystals), and static ones under 20 were 4% off (85, mostly measured at room temperature)."}, "notes": ["In our tests on crystals that have gaps under 1.5 eV and no Pb or Bi, the electronic permittivity was up to 40% off.", "The indices and the reflectance, at normal incidence, hold well below the gap and above the vibrations, and the polarisability is by Clausius and Mossotti's relation. A single permittivity is a mean over directions, and the single index and the reflectance follow from the mean electronic permittivity. The principal indices are listed lowest first, and the birefringence is their spread.", "Tensors have x along a and y in the plane of a and b, and a Born tensor is that of the atom at its site's listed position, with a row for each direction of the field.", "The listed frequencies are harmonic, at Γ and transverse, with each degenerate set given once. Stability away from Γ wasn't calculated.", "The static permittivity is for a cell that keeps its shape, so it leaves out any part from a piezoelectric strain.", "The values leave out spin–orbit coupling.", "The remaining notes are on the crystal's structure and ground state.", "Without spin–orbit coupling, a narrow gap in r²SCAN+rVV10 of a compound of Sb, Te, Hg or Tl can be too wide as well as too narrow."], "caution": "Some of these results are doubtful; see the notes after them.", "values": {"static_permittivity": 14.3, "electronic_permittivity": 7.3, "ionic_permittivity": 6.97, "refractive_index": 2.7, "principal_refractive_indices": [2.699, 2.699, 2.71], "birefringence": 0.011, "reflectance_below_the_gap": 0.211, "electronic_polarisability_Å3_per_formula_unit": 16.4, "static_permittivity_tensor": [[13.8, 0, 0], [0, 13.8, 0], [0, 0, 15.3]], "electronic_permittivity_tensor": [[7.28, 0, 0], [0, 7.28, 0], [0, 0, 7.35]], "born_charges_e": [{"site": "Hg", "mean": 2.7, "tensor": [[2.65, -0.16, 0], [0.16, 2.65, 0], [0, 0, 2.78]]}, {"site": "Cd", "mean": 2.27, "tensor": [[2.31, 0.16, 0], [-0.16, 2.31, 0], [0, 0, 2.21]]}, {"site": "S", "mean": -2.48, "tensor": [[-2.49, 0, 0], [0, -2.47, -0.1], [0, -0.1, -2.49]]}], "infrared_active_frequencies_cm-1": [26, 37, 55, 114, 204, 205, 263, 279, 289], "permittivity_that_each_adds": [0.24, 0.85, 0.46, 0.14, 1.76, 3.45, 0.02, 0.03, 0.03], "other_optical_frequencies_cm-1": [39, 128, 271, 273, 286, 286], "highest_polar_longitudinal_frequency_cm-1": 294}, "structure": {"cell": {"a": 5.866, "c": 11.767}, "sites": [["Hg", "4a", 0, 0, 0], ["Cd", "4b", 0, 0, 0.5], ["S", "8d", 0.2535, 0.25, 0.125]], "relaxed_in": "r²SCAN+rVV10", "starting_structure": "a calculated one from the Alexandria database"}, "ground_state": {"method": "r²SCAN+rVV10", "program": "dft", "energy_above_hull_meV_per_atom": 26, "magnetic_order": "none"}, "notes_on_the_results": {"notes": ["The least direct gap is only 0.62 eV in r²SCAN+rVV10, whose gaps are usually too narrow, so the electronic permittivity and the figures that grow with it may be too large. In our tests r²SCAN's ε∞ was 7% above measurement in GaAs, but 29% in Cu₂O, whose band edge has d states.", "Of the 6.97 that the ions add to the mean permittivity, 3.45 comes from the vibration at 205 cm⁻¹ (kinetic energy 80% S and 16% Cd), 1.76 from that at 204 cm⁻¹ (82% S and 12% Cd) and 0.85 from that at 37 cm⁻¹ (50% Cd and 40% Hg). The lowest vibration that adds 0.1 or more is at 26 cm⁻¹ (81% Hg and 13% Cd), and adds 0.24. The polar vibrations' mean frequency, weighted by what each adds and taken over inverse squares, is 74 cm⁻¹.", "The lowest optical vibration's kinetic energy is 81% Hg and 13% Cd, and the highest one's 91% S."]}, "run_times": {"this_property": ["r²SCAN+rVV10 finite-difference Γ-point phonons with their ground state (8 atoms, 200 k-points): 69 s on 16 vCPUs (Intel Xeon).", "r²SCAN DFPT permittivity and Born charges with their ground state (8 atoms, 200 k-points, further k-points of its own for the field's response): 32 s on 16 vCPUs (AMD EPYC).", "Together these used 27 vCPU-minutes."]}}